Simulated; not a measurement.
{"formula": "Sc6Cu5Si", "space_group": "Cmmm", "property": "optical response and colour of a metal", "method": {"name": "r²SCAN", "program": "dft", "known_error": "In our tests on 21 metals, its reflectance near 633 nm missed the measured one by 4 percentage points in the median, but by 19 to 28 in copper, TiN and AuAl₂, and in an earlier test by 38 in VN."}, "notes": ["The spectrum is that of independent particles, without local fields or spin–orbit coupling. The free electrons' damping isn't calculated, but taken as 0.1 eV. The transitions between bands are smeared by 0.1 eV, and their lifetimes, which would smooth peaks and dips, are left out.", "A reflectance is a flat surface's at normal incidence, and the colour is that of its mirror reflection in daylight. They and ε are means over polarisations. The film is free-standing and has that mean ε, and the sunlight is AM1.5G. The sphere is far smaller than the wavelength, and a value for a range is a mean over photon energy. The dip is the lowest clear local minimum from 390 to 750 nm, and its place is only rough.", "r²SCAN puts the filled d bands of Cu too high, so any transitions from them begin too low, in a true metal by some tenths of an eV.", "The lowest plasmon is taken as the first energy at which ε₁ rises through zero with an ε₂ under 2, or under 5 if that zero is sharp. The strongest peak of energy loss can lie far higher. Over 8 eV ε₁ often grazes zero, so the plasmon can be many eV wide, and another zero could have counted. Its energy hasn't been tested against measurement."], "structure": {"cell": {"a": 4.576, "b": 13.766, "c": 6.508}, "sites": [["Sc", "4k", 0, 0, 0.248], ["Sc", "8n", 0, 0.3322, 0.2472], ["Cu", "2b", 0.5, 0, 0], ["Cu", "4i", 0, 0.1651, 0], ["Cu", "4j", 0, 0.1695, 0.5], ["Si", "2c", 0.5, 0, 0.5]], "relaxed_in": "r²SCAN", "starting_structure": "a calculated one from the Alexandria database"}, "values": {"unscreened_plasma_energy_of_free_electrons_eV": 3.56, "least_unscreened_plasma_energy_over_polarisations_eV": 3.19, "polarisation_of_plasmon_and_onset": "along a", "lowest_plasmon_eV": 13.57, "interband_onset_eV": null, "reflectance_percent": {"450 nm": 36, "550 nm": 40, "633 nm": 46, "650 nm": 46}, "permittivity_at_633_nm": {"ε1": -0.77, "ε2": 11}, "dip_in_reflectance": {"wavelength_nm": 440, "reflectance_percent": 36}, "interband_ε2": {"0.5 eV": 81, "0.75 eV": 31, "1 eV": 16, "1.25 eV": 14, "1.5 eV": 13, "2 eV": 11, "3 eV": 9.5, "5 eV": 11}, "plasmonic_quality_−ε1/ε2_at_633_nm": 0.07, "colour_CIELAB": {"L*": 70, "a*": 3, "b*": 5, "C*": 6}, "sunlight_absorbed_by_an_opaque_piece_percent": 46, "daylight_through_a_10_nm_film_percent": 41, "width_of_hyperbolic_range_eV": 0.0, "absorption_of_a_small_sphere_in_water_um2_per_um3": {"400 to 700 nm": 21, "700 to 1350 nm": 9.4}, "mean_interband_ε2_from_800_to_2500_nm": 25}, "ground_state": {"method": "r²SCAN", "program": "dft", "energy_above_hull_meV_per_atom": 30, "magnetic_order": "none"}, "notes_on_the_results": {"notes": ["The free electrons' plasma energy is 3.56 eV (3.9 along a, 3.5 along b and 3.2 along c). The plasmon is given for light polarised along a, where the crystal conducts best. That polarisation's ε₁ first rises through zero at 2.11 eV, but with an ε₂ of 9.8 that is too damped to count as a plasmon. The lowest zero that is sharp, or has little loss, is the plasmon at 13.57 eV.", "Up to 8 eV, the mean ε₂ of the transitions between bands has a local peak of 12 at 5.2 eV. For light polarised along a, the ε₂ of the transitions between bands is already over 1 at 0.3 eV, the lowest energy that is looked at, so no onset is given. A clear window, in which it stays under 1 just above the plasmon, is looked for only where the plasmon lies under 5 eV.", "At 633 nm, by axis, ε is −0.81 + 11i along a, −1.9 + 10i along b and 0.39 + 12i along c. Depending on the polarisation, it reflects 45% along a, 47% along b and 45% along c, a contrast of 2 points.", "The absorption of a small sphere of it in water has no strong, clear peak between 0.5 and 5 eV. The sphere's plasmon needs ε₁ near −3.5 and a small ε₂.", "From 1.83 eV to 2.22 eV, ε₁ is negative for one polarisation and positive for another. But to count as hyperbolic it has to be larger in size than ε₂ in both, and no such range is 0.05 eV wide. Within that stretch it comes nearest at 2.00 eV, where ε is −0.73 + 11i along a, −1.5 + 9.9i along b and 0.42 + 12i along c."]}, "run_times": {"this_property": ["r²SCAN single point with independent-particle optics (12 atoms, 320 k-points, 80-point k-mesh for the optics, 175 bands, k·p interpolation between the k-points): 2.1 min on 4 vCPUs (AMD EPYC)."]}}